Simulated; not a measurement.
{"formula": "RbPaVO4", "space_group": "Imma", "property": "refractive index and optical absorption", "method": {"name": "r²SCAN+U by independent particles, moved to HSE06's gap, without excitons, local fields, phonons or spin–orbit coupling", "program": "dft", "known_error": "We have no test on magnets, and in our tests on 54 other crystals with direct gaps over 1.2 eV, it missed the refractive index measured below the gap by 3% on average."}, "notes": ["In a magnet one shift for all transitions is crude, and those within an ion's own shell, which colour many such crystals, are missing. If p, d or f levels of Pa form a band edge, spin–orbit coupling mixes them, which can brighten a weak or forbidden transition, though not one that parity forbids, and can shrink the spread between polarisations. r²SCAN+U misplaces the f levels of Pa, so the transitions from or to them are unreliable.", "Spin–orbit coupling, which is left out, narrows the band gap by an estimated 0.09 eV, and may move the onsets by as much.", "The onsets share the error of HSE06's gap. In our tests on seven magnetic oxides of Ti or V, HSE06's gap was 0.9 to 2.2 eV wider than the measured one.", "The remaining notes are on the crystal's structure and ground state.", "Few compounds of Pa have been made, so a missing competing phase is likelier than usual.", "In our tests on oxides, the gap in r²SCAN with a U missed measured ones by 0.5 eV on average, and was about as often too wide as too narrow.", "r²SCAN+U can choose the wrong magnetic order, or give one to a crystal that really has none."], "caution": "The crystal's structure or ground state is in some doubt; see the notes after the results.", "structure": {"cell": {"a": 7.255, "b": 7.29, "c": 8.747}, "sites": [["Rb", "4e", 0, 0.25, 0.6146], ["Pa", "4a", 0, 0, 0], ["V", "4c", 0.25, 0.25, 0.25], ["O", "8h", 0, 0.0641, 0.234], ["O", "8i", 0.1818, 0.25, 0.0052]], "relaxed_in": "r²SCAN+U (U = 1 eV on V)", "starting_structure": "a calculated one from the Alexandria database"}, "values": {"refractive_index_at_long_wavelengths": 1.96, "electronic_permittivity": 3.82, "refractive_index_at_589_nm": 2.03, "refractive_index_at_589_nm_by_polarisation": {"along a": 1.92, "along b": 2.09, "along c": 2.07}, "birefringence_at_long_wavelengths": 0.138, "birefringence_at_589_nm": 0.166, "abbe_number": null, "onset_of_direct_absorption_at_1_per_μm_eV": 2.75, "onset_above_band_gap_eV": 0.1, "onset_of_direct_absorption_at_10_per_μm_eV": 4.87, "direct_absorption_at_589_nm_per_μm": 0, "efficiency_of_an_ideal_solar_cell_0.5_μm_thick_by_direct_absorption_percent": 7.9}, "ground_state": {"method": "r²SCAN+U", "program": "dft", "energy_above_hull_meV_per_atom": 217, "magnetic_order": "antiferromagnetic", "kind_of_order_is_decided_in_this_method": false}, "notes_on_the_results": {"notes": ["Every transition is moved up by 1.28 eV, which makes the least direct gap 2.69 eV, as in HSE06. The band gap in HSE06 is 2.65 eV, and without phonons nothing is absorbed between the two.", "The transition across r²SCAN+U's least direct gap is forbidden or nearly so: its Kane energy 2|p|²/m is under 0.01 eV. No transition at that point up to 3.0 eV higher has a mean Kane energy of 1 eV.", "Some polarisation reaches 1 per μm at 2.72 eV, and at 3.00 eV all of them do, a spread of 0.29 eV. By axis, it is first reached at 3.00 eV along a, 2.74 eV along b and 2.72 eV along c.", "Up to 10 eV, the mean ε₂, smoothed by 0.1 eV, has peaks of 1.0 at 3.3 eV, 0.80 at 4.9 eV and 5.4 at 9.2 eV.", "The mean index rises by 0.0894 from 656 to 486 nm, for an Abbe number of 11.5, which doesn't count, since the crystal absorbs at or near those wavelengths.", "Sunlight (AM1.5G) offers 4.5 mA/cm² above the band gap of 2.65 eV, of which a film 500 nm thick on a mirror, with no reflection at its front, absorbs 3.7. With only the radiative loss of a perfect absorber with that gap, a film's efficiency would be 7.9%.", "The remaining notes are on the crystal's structure and ground state.", "The magnetic order is undecided, since the lowest states are too close to rank with confidence.", "The gap depends on the order: in r²SCAN+U and on the same k-points, another state, with a net moment of 3.0 μB per formula unit, has a gap that is 0.06 eV narrower."]}, "run_times": {"this_property": ["HSE06 single point with band energies (28 atoms, 3×3×3 k-mesh, bands at 7 k-points, spin-polarised): 9.1 min on 16 vCPUs (AMD EPYC).", "r²SCAN+U single point with independent-particle optics, 2 runs (28 atoms, 96 k-points, spin-polarised): 34 s (1 k-point for the optics, 106 empty bands) and 34 min (162 empty bands, k·p interpolation between the k-points) on 16 vCPUs (AMD EPYC).", "Together these used 12 vCPU-hours."]}}